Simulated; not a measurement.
{"formula": "AgAlTe2", "space_group": "I-42d", "property": "relaxed structure and ground state", "method": {"name": "HSEsol", "program": "dft", "in_general": "The crystal is relaxed with density functional theory in a plane-wave PAW code, using HSEsol, a hybrid of PBEsol with a quarter of exact exchange at short range, with spin. DFT starts from a learned potential's guess (PET-MAD or PET-OMat) where that lies near the starting structure, and from the starting structure too where the guess goes far. A few collinear magnetic orders are tried wherever a moment survives, and the relaxation keeps the starting symmetry unless such an order lowers it. All this is at 0 K, for perfectly ordered crystals, without zero-point energy, spin–orbit coupling, a Hubbard U or long-range dispersion forces. Here r²SCAN relaxes each crystal first and searches its magnetic orders. HSEsol then relaxes it again on a coarser k-mesh, and its energy is corrected to the usual mesh by the change that r²SCAN shows between the two. In HSE06, where we tested it, that leaves an error of about 2 meV per atom in an insulator, and up to 20 in a metal. Where both functionals give a crystal no moments and a gap of over 0.15 eV, and r²SCAN shows that the coarser mesh displaces its structure, that is corrected in the same way.", "caveats": ["Spin–orbit coupling, which is left out, may narrow this gap. In our tests on 257 tellurides, pooled over methods from PBE and r²SCAN to hybrids and G₀W₀, it took 0.2 eV off the gap in the median, and up to 0.6.", "HSEsol keeps HSE06's screening length, which HSE06's authors chose partly by its agreement with 13 solids' measured band gaps, and this crystal may have been among them."]}, "values": {"volume_Å3_per_atom": 29.81, "density_g_per_cm3": 5.43, "formation_energy_eV_per_atom": -0.465, "band_gap_eV": 2.09, "least_direct_gap_eV": 2.09, "magnetic_order": "none"}, "structure": {"cell": {"a": 6.305, "c": 11.998}, "sites": [["Ag", "4a", 0, 0, 0], ["Al", "4b", 0, 0, 0.5], ["Te", "8d", 0.2704, 0.25, 0.125]], "relaxed_in": "HSEsol", "starting_structure": "a measured one from the Crystallography Open Database", "before_relaxation": {"space_group": "I-42d", "cell": {"a": 6.296, "c": 11.83}, "sites": [["Ag", "4a", 0, 0, 0], ["Al", "4b", 0, 0, 0.5], ["Te", "8d", 0.26, 0.25, 0.125]]}}, "measured": ["Measured at an unlisted temperature: a = 6.296 Å and c = 11.830 Å (Hahn et al., Zeitschrift für anorganische und allgemeine Chemie, 1953; COD 1509169). The relaxed volume is 1.7% larger. In the measured cell, the relaxed fractional coordinates put every atom within 0.07 Å of its measured place."], "notes_on_the_results": {"notes": ["Relaxed AgAlTe₂: space group I-42d, 8 atoms in the primitive cell, 29.81 Å³ per atom, 5.43 g/cm³", "Neighbours: Ag has 4 Te at 2.76 Å [AgTe₄ tetrahedron, angles 107 to 114°]. Al has 4 Te at 2.61 Å [AlTe₄ tetrahedron]. Te has 2 Al at 2.61 Å and 2 Ag at 2.76 Å.", "Formation energy: −0.465 eV per atom, from fcc Ag (space group Fm-3m), fcc Al (space group Fm-3m) and trigonal Te (space group P3_121).", "Magnetism: no moments.", "r²SCAN had relaxed the crystal to 30.72 Å³ per atom.", "Band gap (HSEsol): 2.09 eV, direct, at Γ. Spin–orbit coupling, which is left out, may narrow this gap. In our tests on 257 tellurides, pooled over methods from PBE and r²SCAN to hybrids and G₀W₀, it took 0.2 eV off the gap in the median, and up to 0.6. On this structure r²SCAN's gap is 1.81 eV, and direct."]}, "run_times": {"this_calculation": ["r²SCAN single point, 4 runs (8 atoms): from 4 s (3×3×3 k-mesh) to 21 s (147 k-points) on 4 vCPUs, summing to 40 s.", "r²SCAN relaxation (8 atoms, 36 k-points, 3 steps): 10 s on 4 vCPUs (Intel Xeon 6975P-C).", "HSEsol relaxation (8 atoms, 3×3×3 k-mesh, 4 steps): 2.0 min on 16 vCPUs (AMD EPYC).", "r²SCAN single point with band energies, 2 runs (8 atoms, 36 k-points): 5 s (bands at 3 k-points) and 10 s (bands at 49 k-points) on 4 vCPUs (AMD EPYC).", "HSEsol single point with band energies (8 atoms, 75 k-points, bands at 4 k-points): 1.9 min on 16 vCPUs (Intel Xeon).", "Together these used 67 vCPU-minutes."]}}